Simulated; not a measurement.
{"film": "amorphous In–Ga–Zn oxide (In:Ga:Zn = 3:2:1)", "defect": "one H in an oxygen vacancy", "method": "Plane-wave PAW DFT in VASP 6.6.1, with the potentials In_d, Ga_d_GW, Zn, O and H, at 450 eV, in a periodic amorphous cell of about 72 metal atoms, made self-consistent at the one k-point (¼, ¼, ¼). Each run begins with a rough one in PBEsol, which in a charged cell gives a BRMIX warning, as it starts from neutral atoms. Every run is a single point at a structure that r²SCAN relaxed in our DFT code, in a cell that a learned potential had quenched. A defect's structure is a minimum from a search about one site. It needn't be the lowest there, nor its charge the stable one. The cell has one defect for about 100 O, and a uniform background cancels any charge. Its O are matched to the perfect film's by the least movement, which also names any vacant site, and a distance from the defect is from the nearest of that site and its H. r²SCAN and LAK are meta-GGAs, and HSE06 is a screened hybrid. A quadrupole coupling, as NMR sees it, is C_Q = eQV_zz/h, where V_zz is the largest principal value in size of the electric field gradient at the nucleus, with the atoms at rest and no spin. η is that tensor's asymmetry, from 0 to 1, and near 1 the sign of C_Q means little. Q is 2.85783 for ²H, −25.58 for ¹⁷O, 772 for ¹¹⁵In, 107 for ⁷¹Ga and 122 for ⁶⁷Zn, in mb (Pyykkö, Mol. Phys. 116, 1328, 2018), the last good to 8%. The cores are frozen, so their polarisation is left out. The atoms described are any H, any hydroxyl's O, the nearest metal to any H on metal and, where electrons are trapped, the nearby metal or pair of metals whose spheres gain most s electrons in r²SCAN. Beside an H, those must also match the metals that hold the electrons in our DFT code. If that leaves no O or no metal, the most changed one is added, which is that within 4 Å whose 1s level the defect moves most, up or down. In, Ga and Zn count as bonded to O within 2.65, 2.35 and 2.5 Å, and to H within 2.45, 2.2 and 2.25, and H to O within 1.3.", "film's_making": "The film is modelled by 8 cubic, periodic and stoichiometric cells of 174 atoms, with no surface and no hydrogen of their own. A learned potential cooled each from a melt, at 10 K/ps from 1,900 to 700 K, at no pressure. r²SCAN relaxed the cells to zero pressure, though a cube keeps a shear stress of about 1 GPa, and aged them: it put a vacancy (neutral, and +2) or a proton at each O, or a hydride beside each metal atom, relaxed, undid that and relaxed again, and kept any form that was over 0.04 eV lower with no O–O or metal–metal bond. A wider search can still find lower ones. A sputtered or ALD film isn't made so, and its structure may differ.", "known_errors": "Against PySCF's r²SCAN with all electrons in 11 small molecules, the gradients at In, Ga and Zn were on average 10 to 12% too small with the usual potentials, and 2 to 4% with semicore ones, which free the next s and p shells. With either they were about 4% too small at O, and 3% too large at H. In four cells of amorphous InGaZnO₄, semicore potentials raised In's by 10%, Ga's by 9% and Zn's by 4%. No value here is corrected for that. In five defects' cells with the usual potentials, a cutoff of 600 eV or four k-points moved an element's in r²SCAN by under 1% on average. No larger cell was tried, and no second code has repeated a film.", "lab_check": "Against seven measured couplings of Zn, Ga and O in crystalline oxides and hydroxides, r²SCAN's median miss was 20%, which misses our bar of 15%, LAK's 20% and HSE06's 18%. r²SCAN's were 20 to 26% too small at three Ga, 43% at the one Zn, and up to 17% too large at three O. With semicore potentials, which we tried afterwards, its median miss was 18%. We found none at In or H, or in a film.", "series": "Quadrupole couplings: single H atoms in oxygen vacancies in amorphous In–Ga–Zn oxide (In:Ga:Zn = 3:2:1)", "cell": {"name": "cell 3, site 141", "atoms_with_no_defect": "In36 Ga24 Zn12 O102", "side_Å": 12.99, "film's_density_g/cm³": 6.15}, "charge": "−1", "hydrogen_is": "H on metal", "metals_about_the_vacant_site_in_the_perfect_film": "In2GaZn", "atoms_within_4_Å_of_the_defect_or_described_below,_by_their_numbers_in_this_cell,_xyz_in_Å": "the vacant site: 0.05 0.30 0.57; H 173: 0.00 0.00 0.00; Ga 53: 1.26 0.49 -0.96; Zn 67: -1.75 0.39 0.37; In 26: 0.74 -1.56 1.52; O 159: -0.20 -0.19 2.84; O 163: -1.28 2.16 1.20; O 161: -1.93 -0.68 -1.32; O 145: 2.39 -0.48 0.34; In 16: 0.30 1.84 2.66; O 97: 1.54 2.27 -0.57; O 100: -0.19 1.39 -2.50; O 137: -1.24 -2.47 1.15; O 143: 1.79 -0.47 -2.40; O 111: 1.04 -2.85 -0.29; O 148: 2.53 1.61 1.96; In 11: -0.74 3.07 -0.94; O 86: -2.96 -0.31 1.77; Ga 48: -1.70 0.40 -2.83; In 21: -1.12 -3.49 -0.69; Ga 58: 2.45 3.23 0.95; O 96: 0.95 3.72 1.98; Zn 62: 3.19 -2.26 -0.12; In 19: 1.51 -2.59 -2.57; Ga 49: 3.98 0.16 1.15; O 136: 2.31 -2.10 2.80; In 23: -2.28 0.05 3.80; In 24: -3.67 2.36 -1.07", "about_this_form": ["In r²SCAN this form's highest filled level lies over the conduction edge or within 0.3 eV of it, so in a larger cell the band may take its electrons.", "Its H is bonded as at charge +1, and metals nearby trap the two further electrons. Except in Ga-rich films with no In, such forms nearly always lie over their site's form at +1 in HSE06, even with the Fermi level at the conduction edge.", "The film doesn't go back once this defect is undone, so its changes include a lasting rearrangement."], "nuclei": [{"nucleus": "²H of atom 173", "is": "an H on metal", "neighbours_(and_how_many_O_each_metal_has)": "Ga at 1.66 Å (4 O), Zn at 1.83 Å (3 O), In at 2.30 Å (5 O); nearest O at 2.43 and 2.46 Å", "C_Q_MHz": {"r²SCAN": 0.066, "LAK": 0.068, "HSE06": 0.069}, "η": {"r²SCAN": 0.45, "LAK": 0.46, "HSE06": 0.45}}, {"nucleus": "¹⁷O of atom 96", "is": "the most changed O within 4 Å", "neighbours_(and_how_many_O_each_metal_has)": "Ga at 1.82 Å (4 O), Ga at 1.88 Å (5 O), In at 2.10 Å (5 O)", "from_the_defect_Å": 3.81, "in_the_perfect_film": "Ga at 1.87 Å (4 O), Ga at 1.95 Å (5 O), In at 2.24 Å (6 O), In at 2.43 Å (6 O)", "moved_from_there_Å": 0.72, "in_the_perfect_film_in_r²SCAN": {"C_Q_MHz": 2.66, "η": 0.62}, "C_Q_MHz": {"r²SCAN": 5.42, "LAK": 5.11, "HSE06": 5.6}, "η": {"r²SCAN": 0.31, "LAK": 0.28, "HSE06": 0.33}}, {"nucleus": "⁷¹Ga of atom 53", "is": "the nearest metal to an H on metal", "neighbours": "O at 1.81, 1.85, 1.98 and 2.30 Å; H at 1.66 Å; nearest metal In at 3.26 Å", "from_the_defect_Å": 1.66, "in_the_perfect_film": "O at 1.83, 1.84, 1.88 and 1.89 Å; nearest metal In at 3.15 Å", "moved_from_there_Å": 0.23, "in_the_perfect_film_in_r²SCAN": {"C_Q_MHz": -16.8, "η": 0.83}, "C_Q_MHz": {"r²SCAN": -21.2, "LAK": -21.3, "HSE06": -22.1}, "η": {"r²SCAN": 0.8, "LAK": 0.82, "HSE06": 0.78}}, {"nucleus": "¹¹⁵In of atom 11", "is": "a metal with a share of the trapped electrons", "neighbours": "O at 2.21, 2.29, 2.35, 2.39 and 2.44 Å; nearest metal In at 3.02 Å", "from_the_defect_Å": 3.25, "in_the_perfect_film": "O at 2.09, 2.14, 2.22, 2.23, 2.26 and 2.43 Å; nearest metal Ga at 3.18 Å", "moved_from_there_Å": 0.43, "s_electrons_gained_in_r²SCAN": 0.15, "in_the_perfect_film_in_r²SCAN": {"C_Q_MHz": 255, "η": 0.92}, "C_Q_MHz": {"r²SCAN": -239, "LAK": -247, "HSE06": -258}, "η": {"r²SCAN": 0.81, "LAK": 0.74, "HSE06": 0.77}}, {"nucleus": "¹¹⁵In of atom 24", "is": "a metal with a share of the trapped electrons", "neighbours": "O at 2.11, 2.12, 2.21, 2.48 and 2.48 Å; nearest metal In at 3.02 Å", "from_the_defect_Å": 4.49, "in_the_perfect_film": "O at 2.08, 2.08, 2.16, 2.18, 2.27 and 2.35 Å; nearest metal Ga at 2.95 Å", "moved_from_there_Å": 0.31, "s_electrons_gained_in_r²SCAN": 0.09, "in_the_perfect_film_in_r²SCAN": {"C_Q_MHz": -238, "η": 0.42}, "C_Q_MHz": {"r²SCAN": -189, "LAK": 184, "HSE06": -194}, "η": {"r²SCAN": 0.85, "LAK": 0.94, "HSE06": 0.95}}], "other_atoms_within_4_Å": {"columns": "the atom (and its neighbours), its distance from the defect in Å, C_Q in MHz in the perfect film in r²SCAN, the same here in r²SCAN, LAK and HSE06, and η here in r²SCAN", "rows": ["Zn 67 (3 O and 1 H, was 4 O) 1.81 9.1 29.4 30.0 29.8 0.43", "In 26 (5 O and 1 H, was 6 O) 2.20 195 247 244 260 0.13", "O 159 (In3, was In4) 2.34 3.61 4.78 4.49 5.00 0.41", "O 163 (In3Zn) 2.37 -2.29 -2.45 -2.42 -2.55 0.82", "O 161 (InGaZn) 2.43 2.64 3.65 3.43 3.77 0.09", "O 145 (InGa2Zn) 2.46 3.76 3.16 3.04 3.30 0.53", "In 16 (5 O, was 6 O) 2.61 -249 253 251 265 0.84", "O 97 (In2Ga2) 2.72 -2.11 -2.98 -2.85 -3.07 0.71", "O 100 (In2Ga2, was In2Ga) 2.86 4.09 3.05 2.97 3.22 0.77", "O 137 (In2Ga) 2.99 4.05 4.78 4.55 4.97 0.70", "O 143 (InGa2) 3.03 6.16 5.59 5.20 5.83 0.53", "O 111 (In4Zn) 3.05 -1.73 -2.14 -2.07 -2.20 0.40", "O 148 (In2Ga2, was In2Ga) 3.13 3.20 1.55 1.50 1.58 0.84", "O 86 (InGaZn2) 3.30 1.88 2.17 2.12 2.27 0.40", "Ga 48 (4 O) 3.32 18.5 -15.6 -15.6 -16.2 0.98", "In 21 (5 O) 3.73 264 241 239 254 0.99", "Ga 58 (5 O) 3.81 24.8 -18.0 -18.1 -18.7 0.73", "Zn 62 (5 O) 3.91 -14.3 -10.7 -10.9 -10.8 0.28", "In 19 (6 O) 3.95 159 147 146 152 0.72", "Ga 49 (5 O, was 4 O) 3.98 10.4 8.8 9.1 9.3 0.57", "O 136 (InGaZn) 3.98 6.76 6.56 6.21 6.74 0.52", "In 23 (6 O) 3.99 -170 127 125 134 0.31"]}, "run_times": ["r²SCAN ground state, with core levels and field gradients, in VASP, 2 runs (174 atoms): 482 to 928 s each on 16 vCPUs (AMD EPYC, Intel Xeon).", "LAK ground state, with core levels and field gradients, in VASP (174 atoms): 567 s on 16 vCPUs (AMD EPYC).", "HSE06 ground state, with core levels and field gradients, in VASP (174 atoms): 2,664 s on 16 vCPUs (AMD EPYC)."]}